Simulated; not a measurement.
{"fragment": "TaCl5", "formula": "TaCl5", "covered_by": "Cl*, 10 in the cell, or 7.2 a nm²", "face": "Al₃Ta(110)", "about": "Part of a network of reactions for the thermal atomic layer deposition of Al3Ta on itself. The slab was cut from the crystal at rev-vdW-DF2's lattice (a = 3.846, c = 8.550 Å), and is 8.1 Å thick, with its lowest 57% of atoms held and Al outermost. In rev-vdW-DF2 it had the lowest surface energy of 23 endings of 9 low-index faces that aren't polar, each in its smallest cell, at chemical potentials midway between those of the film's equilibria with its two neighbouring solids. In rev-vdW-DF2's tests of this slab with Cl, CO and an adatom, a finer k-mesh than the energies' moved an energy of adsorption by up to 0.01 eV (0.7%), a wider cell (where the site was the same) by 0.01 eV (0.6%), and more held layers by 0.04 eV (2.3%), where the percentages are of those energies' mean size.", "method": "Plane-wave PAW DFT in our DFT code. rev-vdW-DF2 made the structures and vibrations, from starts that learned potentials proposed, and r²SCAN+rVV10, optB88-vdW and RPBE are single points on those structures. optB88-vdW is close kin to rev-vdW-DF2, so their agreement shows little. RPBE has no dispersion, so it binds large fragments too weakly, to the slab and to each other. A star marks what is adsorbed. Energies are electronic, with no zero-point energy unless they say so. PET-MAD ran with D3 dispersion. The slab is Al66Ta18, with its lowest 48 atoms held, in a cell of 1.40 nm² by 30 Å, with a dipole correction. Its k-mesh is 2×2 shifted for structures and 3×3 for energies, which are extrapolated from a Gaussian smearing of 0.2 eV. Each energy had a search for lower electronic states. rev-vdW-DF2's also tested for a magnet, and the other methods have spin only where it found one. In a bond or a structure the slab's atoms are marked (s) and the layer's (l), and z is from the slab's highest atom under the layer alone. Atoms count as bonded within 1.22 times the sum of their covalent radii plus 0.1 Å, and hollows of different stacking aren't told apart. Wavenumbers are with the slab held still, so by the reduced mass the stretch of a bond to one of its atoms is too low, by up to about half where that atom is much the lighter. The layer is held still too, so the stretch of a heavy atom's bond to one of its light atoms can be several times too low. The layer's copies are spectators, and whatever the equation names is added to them. Every structure has that same count, which stay whole on the slab but are arranged anew, and its energy is taken against the layer alone, as its own search arranged it, which needn't be the lowest way. What is added can squeeze the spectators into the rest of a small cell, which can cost more than on a wide face at this coverage. Only a metal atom that is added, bare or in a complex, may bond to spectators, and not if one of its ligands is their like. Any other bond to one counts as another species, and so as another step. Whether such a layer would form, or last at a process's temperature, isn't tested here.", "the_layer_alone_in_rev-vdW-DF2": {"copies_by_their_bonds": {"Cl to 2 Al": 8, "Cl to 1 Al": 1, "Cl to 2 Al and 1 Ta": 1}, "it_rebuilds_the_face": "It moves atoms of the slab by up to about 1.4 Å."}, "known_errors": ["Against 9 binding energies of H, O and small molecules on Ru, Rh and Ir, derived from measurements, the mean absolute error was 0.33 eV (29% of the mean size) in rev-vdW-DF2, 0.49 (43%) in r²SCAN+rVV10, 0.33 (29%) in optB88-vdW and 0.29 (25%) in RPBE. In rev-vdW-DF2, all of them were too strong. RPBE's error is mostly that of NH₃ and two alkanes, which it binds too weakly or not at all. In rev-vdW-DF2, 7 differences between them of over 0.2 eV (0.61 on average) were 25% off, and 100% had the right sign. So rev-vdW-DF2 missed our pass mark (0.2 eV and 25%, with differences under 50% off and 85% right in sign). Trends between faces are barely tested. No measured case had a halogen, a precursor or a large ligand, or was on Mo or a compound.", "In all 26 whole reactions that were checked against tabulated enthalpies (of metal halides, carbonyls and RuO₄), all four methods put the way from the gaseous precursor to the film too far uphill, by a mean 1.6 to 1.9 eV a molecule (47% to 57% of the mean size). Their spread doesn't show this error, and how it's shared among the steps is unknown.", "That check is of clean faces. Among spectators only two values were checked, water's binding among O on Ru and CO's barrier to burning among O on Rh (with 0.44 of a layer, against the measured 0.5), and the mean absolute error was 0.18 eV (20% of the mean size) in rev-vdW-DF2, 0.33 (37%) in r²SCAN+rVV10, 0.18 (21%) in optB88-vdW and 0.27 (30%) in RPBE. These are too few for a pass.", "A lower arrangement may exist. A fragment that is no step's reactant has seldom had such a start.", "Of 161 random states and tops on covered faces, a search twice as long from another seed found one lower by over 0.1 eV for 29 (18%), by 1.12 eV at most, and only a higher one for 25. It found one for 1 of the 2 that had none.", "In 14 random cases with no spin in the narrower cells, VASP's r²SCAN+rVV10 gave the saddles' heights over their two ends within 0.008 eV of this program's on average (1.0% of their mean size), and 0.04 eV at worst."], "search": "The learned potential PET-MAD relaxed 112 starts, and then 96 changes to the lowest. The starts brought the free molecule down onto the layer or into a hole in it, or took its poses from the clean face, so a lower form may lie behind a barrier. Some were set aside, as one of the slab's atoms left its site (17 starts); it bonded to a spectator (10 starts); a spectator rose out of contact with the slab (1 start). Another learned potential relaxed the lowest again. DFT relaxed 5 of the proposed structures.", "reaction": "TaCl5(g) → TaCl5*", "its_energy_eV": {"covered": {"rev-vdW-DF2": -0.68, "r²SCAN+rVV10": -0.7, "optB88-vdW": -0.86, "RPBE": 0.3, "range": "1.16 eV, 183% of their mean size (0.18 eV without RPBE)", "signs": "differ, but only by RPBE's"}, "clean": {"rev-vdW-DF2": -2.3, "r²SCAN+rVV10": -2.57, "optB88-vdW": -2.33, "RPBE": -0.93}}, "rise_from_the_clean_face_eV": {"rev-vdW-DF2": 1.62, "r²SCAN+rVV10": 1.87, "optB88-vdW": 1.47, "RPBE": 1.23, "range": "0.64 eV, 41% of their mean size (0.40 eV without RPBE)", "signs": "agree"}, "in_rev-vdW-DF2": {"bonded": "Cl to 1 Al", "bonded_on_the_clean_face": "Ta to 4 Al and 1 Ta; Cl to 1 Al (×4)", "bonds_to_the_slab_Å": {"Cl5–Al(s)": [2.49]}, "own_bonds_Å": {"Ta1–Cl2": 2.27, "Ta1–Cl3": 2.3, "Ta1–Cl4": 2.28, "Ta1–Cl5": 2.47, "Ta1–Cl6": 2.27}, "bader_charge_e": -0.31, "bader_charges_e": {"Ta1": 2.32, "Cl2": -0.47, "Cl3": -0.49, "Cl4": -0.48, "Cl5": -0.71, "Cl6": -0.48}, "work_function_eV": {"the_layer_alone": 4.83, "with_it": 4.81}, "wavenumbers_cm-1": "9 19 28 31 43 50 78 87 127 137 145 164 175 239 356 381 392 397", "to_the_nearest_spectators_Å": ["Cl6–Cl(l) 3.36", "Cl6–Cl(l) 3.41", "Cl6–Cl(l) 3.49"], "structure_Å": "Ta1 0.00 0.00 3.79; Cl2 2.21 0.11 4.31; Cl3 -0.58 -0.85 5.85; Cl4 -1.35 1.82 4.05; Cl5 0.60 0.97 1.60; Cl6 -0.73 -1.84 2.68; Al(s) 0.58 0.34 -0.81; Cl(l) 1.68 -3.76 1.35; Cl(l) -3.20 -3.77 1.34; Cl(l) -3.26 0.02 1.15"}, "notes": ["TaCl5* is bound differently on the clean face (Ta to 4 Al and 1 Ta; Cl to 1 Al (×4)), so the two faces' values are of unlike states."], "doubts": ["Some of these results are doubtful; see the notes after them."], "notes_on_the_results": {"doubts": ["TaCl5*, with the layer, moves an atom of the slab by about 1.33 Å, so it doesn't simply lie on the face as that was cut."]}, "run_times": ["a search for a fragment's layers with the learned potential PET-MAD (108 atoms): 2,797 s on 16 vCPUs (AMD EPYC).", "anneals by molecular dynamics, and relaxations with a learned potential, and not DFT (94 atoms): 126 s on one shared H100.", "relaxations with a learned potential, and not DFT, 2 runs (94 to 100 atoms): 1 to 3 s each on one shared H100.", "rev-vdW-DF2 relaxation of a slab in our DFT code, 10 runs (94 to 100 atoms): 89 to 827 s each on 16 vCPUs (AMD EPYC, Intel Xeon).", "rev-vdW-DF2 single point on a slab in our DFT code, with a search for lower electronic states, 6 runs (94 to 100 atoms): 40 to 830 s each on 16 vCPUs (AMD EPYC, Intel Xeon).", "a search for a fragment's poses with the learned potential PET-MAD (90 atoms): 1,023 s on 16 vCPUs (Intel Xeon).", "a search for a fragment's poses among spectators with the learned potential PET-MAD (100 atoms): 777 s on 16 vCPUs (AMD EPYC).", "r²SCAN+rVV10 single point on a slab in our DFT code, with a search for lower electronic states, 3 runs (94 to 100 atoms): 169 to 348 s each on 16 vCPUs (AMD EPYC, Intel Xeon).", "optB88-vdW single point on a slab in our DFT code, with a search for lower electronic states, 3 runs (94 to 100 atoms): 52 to 112 s each on 16 vCPUs (AMD EPYC, Intel Xeon).", "RPBE single point on a slab in our DFT code, with a search for lower electronic states, 3 runs (94 to 100 atoms): 39 to 108 s each on 16 vCPUs (AMD EPYC, Intel Xeon).", "rev-vdW-DF2 force constants of an adsorbate by finite differences in our DFT code (100 atoms): 1,306 s on 16 vCPUs (Intel Xeon)."]}